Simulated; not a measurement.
{"formula": "YVO3", "space_group": "Imma", "property": "altermagnetism and spin splitting", "method": {"name": "r²SCAN+U (U = 1 eV on V)", "program": "dft", "known_error": "Its classing of a given order agreed with a second analysis for all 137 antiferromagnets in our tests, so it is as sure as the calculated order and structure."}, "notes": ["The remaining notes are on the crystal's structure and ground state.", "In our tests on oxides, the gap in r²SCAN with a U missed measured ones by 0.5 eV on average, and was about as often too wide as too narrow.", "r²SCAN+U can choose the wrong magnetic order, or give one to a crystal that really has none."], "structure": {"cell": {"a": 5.343, "b": 7.89, "c": 5.389}, "sites": [["Y", "4e", 0, 0.25, 0.4794], ["V", "4a", 0, 0, 0], ["O", "4e", 0, 0.25, 0.8857], ["O", "8g", 0.25, 0.0664, 0.25]], "relaxed_in": "r²SCAN+U (U = 1 eV on V)", "starting_structure": "a calculated one from the Alexandria database"}, "values": {"is_altermagnet": false, "largest_spin_moment_within_a_sphere_μB": 1.5, "best_other_order_less_best_altermagnet_meV_per_magnetic_atom": -44}, "measured": ["Measured on YVO3 (low-temperature perovskite phase (below 75 K), Pnma): ordered moment 1.72 μB (single crystal, for V, neutron diffraction magnetic refinement).", "Measured on YVO3 (distorted perovskite, below 71 K, Pnma): ordered moment 1.6 μB (for V, neutron scattering)."], "ground_state": {"method": "r²SCAN+U", "program": "dft", "energy_above_hull_meV_per_atom": 60, "magnetic_order": "antiferromagnetic"}, "notes_on_the_results": {"notes": ["In the calculated order, spins are parallel out to 3.79 Å, and opposed in all of the V–V pairs at 3.95 Å and in none at 5.34 Å. The real crystal's pattern can be another.", "It isn't an altermagnet, since a translation takes one spin's atoms to the other's, which makes the two spins' bands the same at every k-point. Of the orders that were searched, the best altermagnet lies 44 meV per V higher. That compares the best order of each sort on the structure and k-points of the search's rougher runs, and so leaves out what each gains by relaxing.", "The remaining notes are on the crystal's structure and ground state.", "The crystal lies 60 meV per atom above another structure of this formula, a measured one (COD 1531189) in space group Pnma."]}}